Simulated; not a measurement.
{"formula": "CaGe4O9", "space_group": "C2", "property": "point defect", "of": {"defect": "interstitial Ca"}, "method": {"name": "HSE06 supercell at one k-point, with the atoms held where r²SCAN left them after a search in PBEsol, and corrected for its size", "program": "VASP 6.6.1, with our DFT code for the band gap and the permittivities, and pydefect 0.10.1 for the correction", "known_error": "This sort of defect wasn't checked systematically, but donors' levels deeper than 0.1 eV were 0.3 eV from measured ones on average, and anion vacancies' 0.5 eV."}, "notes": ["Charges from +2 to 0 were calculated, in a supercell of 70 atoms whose images lie 10.1 Å apart. There, at one mean-value k-point, away from Γ, VASP relaxed seven defect structures with PBEsol, and then, with r²SCAN, the best at each charge that the defect held. A relaxation stops, often at its first step in the second functional, once it is predicted to gain under 4 meV more in the first or 8 meV in the second, and that gain is counted. One that runs out of steps may have up to 50 meV left. The size correction (after Kumagai and Oba) uses a static permittivity of 11.2 to 12.0 by axis.", "Only its likeliest places were calculated, so a lower one may have been missed. Only the nearest neighbours are listed, so longer bonds may be left out.", "The remaining notes are on the crystal's structure and ground state.", "The gap in r²SCAN is typically 20 to 30% too narrow, by our tests."], "caution": "Some of these results are doubtful; see the notes after them.", "structure": {"cell": {"a": 7.208, "b": 11.119, "c": 4.715, "beta": 116.13}, "sites": [["Ca", "2a", 0, 0, 0], ["Ge", "2a", 0, 0.6865, 0], ["Ge", "2b", 0, 0.5105, 0.5], ["Ge", "4c", 0.2249, 0.286, 0.3173], ["O", "2a", 0, 0.2295, 0], ["O", "4c", 0.1051, 0.8168, 0.8467], ["O", "4c", 0.1441, 0.5718, 0.8755], ["O", "4c", 0.2017, 0.4211, 0.4918], ["O", "4c", 0.2218, 0.6731, 0.4023]], "relaxed_in": "r²SCAN", "starting_structure": "a calculated one from the Open Quantum Materials Database"}, "values": {"host_band_gap_eV": 5.17, "stable_charges": null, "transition_levels": [{"charges": "+2/+1", "above_valence_band_eV": null, "below_conduction_band_eV": null}, {"charges": "+1/0", "above_valence_band_eV": null, "below_conduction_band_eV": null}]}, "ground_state": {"method": "r²SCAN", "program": "our DFT code", "energy_above_hull_meV_per_atom": 27, "magnetic_order": "none"}, "notes_on_the_results": {"notes": ["VASP then ran HSE06 on two of the defect's structures and on the perfect cell, with the atoms held. Those are the states that were stable in r²SCAN or might become so, and the hybrid hasn't tested any other charge. The valence-band top is the perfect cell's highest level, moved by r²SCAN's step from its k-point to the true top, and the gap of 5.2 eV is HSE06's by our DFT code.", "As the Fermi level rises through the gap, the defect's charge seems to go from +2 to +1, then 0. (+2/+1) isn't settled: at a charge of +1, the study in r²SCAN, with self-interaction taken out, traps its electron, and the hybrid binds it less than that study does, and by under 0.6 eV if at all, on a structure from that study. (+1/0) isn't settled: at a charge of +1, the study in r²SCAN, with self-interaction taken out, traps its electron, and the hybrid binds it less than that study does, and by under 0.6 eV if at all, on a structure from that study. It isn't known whether the defect can turn negative.", "Counting from the valence-band top, the study from r²SCAN's energies, in the same gap, has (+2/+1) at 4.52 eV; (+1/0) not settled. That study's energy at a charge of +1 isn't plain r²SCAN's, whose self-interaction tends to spread a carrier. The trapped electron's energy is taken from its orbital, as calculated in the same structure without that carrier. Not all of that study's levels are settled.", "At a charge of +2, it has 6 O at 2.36 to 2.63 Å, and 2 Ca atoms have moved 1.4 to 1.7 Å away from it.", "With self-interaction taken out, the study in r²SCAN traps an electron 0.65 eV from the conduction-band bottom, at a charge of +1. Methods can differ by half an eV or more on such a carrier, even on one structure.", "These further numbers aren't settled. A state at a charge of +1 isn't counted, since a carrier is bound less than in r²SCAN with its self-interaction taken out. If it is counted, then by HSE06's own states, at +2 and +1, (+2/+1) lies 0.03 eV below the conduction-band bottom.", "HSE06 often makes so wide a gap too narrow, by a few tenths of an eV or, in the widest, by over 2 eV, so levels may lie further from one edge or both than is given, and one just inside the true gap may be missed."]}, "run_times": {"this_property": ["Our DFT code, r²SCAN single point (14 atoms, 60 k-points): 13 s on 4 vCPUs (AMD EPYC).", "Our DFT code, HSE06 single point with band energies (14 atoms, 36 k-points, bands at 3 k-points): 48 s on 16 vCPUs (AMD EPYC).", "Our DFT code, r²SCAN single point with band energies (14 atoms, 105 k-points, bands at 4 k-points): 20 s on 4 vCPUs (AMD EPYC).", "Our DFT code, r²SCAN DFPT Γ-point phonons, permittivity and Born charges with their ground state (14 atoms, 60 k-points, further k-points of its own for the field's response): 36 s on 16 vCPUs (AMD EPYC).", "pydefect, finite-size charge corrections, 15 runs: 2 to 3 s each on 4 vCPUs (AMD EPYC), summing to 34 s.", "Its runs, timed or not, include those on the perfect crystal, and the semilocal search for the defect's structures."]}}